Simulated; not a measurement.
{"formula": "NbV2Ru", "space_group": "Fm-3m", "property": "optical response and colour of a metal", "method": {"name": "r²SCAN", "program": "dft", "known_error": "In our tests on 21 metals, its reflectance near 633 nm missed the measured one by 4 percentage points in the median, but by 19 to 28 in copper, TiN and AuAl₂, and in an earlier test by 38 in VN."}, "notes": ["The spectrum is that of independent particles, without local fields or spin–orbit coupling. The free electrons' damping isn't calculated, but taken as 0.1 eV. The transitions between bands are smeared by 0.1 eV, and their lifetimes, which would smooth peaks and dips, are left out.", "A reflectance is a flat surface's at normal incidence, and the colour is that of its mirror reflection in daylight. They and ε are means over polarisations. The film is free-standing and has that mean ε, and the sunlight is AM1.5G. The sphere is far smaller than the wavelength, and a value for a range is a mean over photon energy.", "The lowest plasmon is taken as the first energy at which ε₁ rises through zero with an ε₂ under 2, or under 5 if that zero is sharp. The strongest peak of energy loss can lie far higher. Over 8 eV ε₁ often grazes zero, so the plasmon can be many eV wide, and another zero could have counted. Its energy hasn't been tested against measurement."], "values": {"unscreened_plasma_energy_of_free_electrons_eV": 6.11, "lowest_plasmon_eV": 10.9, "interband_onset_eV": null, "reflectance_percent": {"450 nm": 68, "550 nm": 67, "633 nm": 66, "650 nm": 66}, "permittivity_at_633_nm": {"ε1": -5.9, "ε2": 37}, "interband_ε2": {"0.5 eV": 75, "0.75 eV": 77, "1 eV": 84, "1.25 eV": 58, "1.5 eV": 38, "2 eV": 37, "3 eV": 19, "5 eV": 13}, "plasmonic_quality_−ε1/ε2_at_633_nm": 0.16, "colour_CIELAB": {"L*": 85, "a*": 0, "b*": -1, "C*": 1}, "sunlight_absorbed_by_an_opaque_piece_percent": 30, "daylight_through_a_10_nm_film_percent": 11, "absorption_of_a_small_sphere_in_water_um2_per_um3": {"400 to 700 nm": 8.5, "700 to 1350 nm": 2.8}, "mean_interband_ε2_from_800_to_2500_nm": 69}, "structure": {"cell": {"a": 6.109}, "sites": [["Nb", "4a", 0, 0, 0], ["V", "8c", 0.25, 0.25, 0.25], ["Ru", "4b", 0.5, 0.5, 0.5]], "relaxed_in": "r²SCAN", "starting_structure": "a calculated one from the Alexandria database"}, "ground_state": {"method": "r²SCAN", "program": "dft", "energy_above_hull_meV_per_atom": 62, "magnetic_order": "none"}, "notes_on_the_results": {"notes": ["With the transitions between bands, the lowest plasmon lies at 10.90 eV, where the mean ε₁ rises through zero and ε₂, with the free electrons' part, is 0.86.", "Up to 8 eV, the mean ε₂ of the transitions between bands has local peaks of 89 at 0.9 eV and 19 at 4.6 eV. It is already over 1 at 0.3 eV, the lowest energy that is looked at, so no onset is given. A clear window, in which it stays under 1 just above the plasmon, is looked for only where the plasmon lies under 5 eV.", "Between 0.5 and 5 eV, a small sphere of it in water absorbs with its most prominent peak at 4.00 eV, where its cross-section for each volume is 29 μm² per μm³ and ε is −3.2 + 15i. The sphere's plasmon needs ε₁ near −3.5 and a small ε₂."]}, "run_times": {"this_property": ["r²SCAN single point with independent-particle optics (4 atoms, 1,024 k-points, 67 bands, k·p interpolation between the k-points): 23 s on 4 vCPUs (AMD EPYC)."]}}